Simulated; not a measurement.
{"formula": "CuZrNS", "space_group": "R-3m", "property": "large polarons", "method": {"name": "r²SCAN, by Fröhlich's model and Feynman's solution of it, from the band masses, the Born charges and the vibrations at Γ", "program": "dft", "known_error": "In our tests on six simple semiconductors and halides, the electrons' coupling lay within 20% of the value that follows from measurements in five (listed by Devreese, arXiv:cond-mat/0004497) and was half of it in CuCl (whose measured phonon we took from memory), and holes, edges of d or f bands and compounds of Pb, Bi or Po weren't tested."}, "notes": ["Masses are in electron masses, at the polar phonons' energy from each band edge, and α is the Fröhlich coupling. The model leaves out short-range forces, which can trap a carrier whatever its α.", "Here k is in the reciprocal vectors of the cell that is given.", "The remaining notes are on the crystal's structure and ground state.", "r²SCAN puts Cu's and Ag's filled d levels too high, so such a compound's gap is typically 0.6 to 1.1 eV too narrow, and can close."], "caution": "Some of these results are doubtful; see the notes after them.", "values": {"electron_frohlich_coupling": 0.935, "electron_polaron_binding_meV": 49, "electron_polaron_mass_m_e": 1.0, "hole_frohlich_coupling": 0.978, "hole_polaron_binding_meV": 51, "hole_polaron_mass_m_e": 1.4, "mean_longitudinal_polar_phonon_meV": 51}, "structure": {"cell": {"a": 3.666, "c": 29.365}, "sites": [["Cu", "6c", 0, 0, 0.1913], ["Zr", "6c", 0, 0, 0.3773], ["N", "6c", 0, 0, 0.304], ["S", "6c", 0, 0, 0.1091]], "relaxed_in": "r²SCAN", "starting_structure": "a calculated one from the Alexandria database"}, "ground_state": {"method": "r²SCAN", "program": "dft", "energy_above_hull_meV_per_atom": 43, "magnetic_order": "none"}, "notes_on_the_results": {"notes": ["ε∞ is 9.74 and ε₀ is 21.4, and 1/ε∞ − 1/ε₀, as a mean over directions, is 0.0560. The longitudinal polar modes that screen most lie between 28 and 80 meV.", "Electrons, at a point near k = (0.32, 0.33, 0.07): the conductivity mass is 0.82, and α uses ⟨√m⟩² = 1.0. Summed over the polar modes, α is 0.94, and with a mean phonon of 51 meV the length √(ħ/2mω) is 8.5 Å. The polaron is bound by 48.8 meV, and its mass is 1.0. With the band's anisotropy, the coupling adds to the polaron's mass, to first order, as α = 1.25 would in a round band. By direction and band, the masses run from about 0.53 to 14 or more, so one mass stands for them only roughly.", "Holes, at the zone-boundary point k = (0, 0, 1.5): the conductivity mass is 1.2, and α uses ⟨√m⟩² = 1.1, over 2 bands. Summed over the polar modes, α is 0.98, and with a mean phonon of 51 meV the length √(ħ/2mω) is 8.2 Å. The polaron is bound by 51.0 meV, and its mass is 1.4. By direction and band, the masses run from about 0.47 to 3.2 or more, so one mass stands for them only roughly.", "Each band within 0.12 eV of an edge is calculated out to 0.4 Å⁻¹ from it, and interpolated smoothly between the calculated directions. The conductivity mass is from the carriers' mean squared speed in those bands, by Boltzmann's weights. Their kT is set to two fifths of the phonons' energy, so that a parabolic band's current would be carried at that energy.", "For the coupling and the range of masses, a band is taken as a parabola in each direction, which understates α and the polaron's mass where it flattens further out. Where it doesn't reach the phonons' energy, the parabola is fitted where it comes nearest to that, and is rough. In the coupling, a split-off band counts by its Boltzmann factor at 300 K, or is left out if it's over 0.04 eV away and flat in some direction. A polaron's mass is the conductivity mass times the factor that Feynman's whole solution gives for the ellipsoid that best fits its band.", "With so narrow a calculated gap, ε∞ and a light band's mass can be far off, and the polarons' values with them."]}, "run_times": {"this_property": ["r²SCAN DFPT Γ-point phonons, permittivity and Born charges with their ground state (8 atoms, 242 k-points, further k-points of its own for the field's response): 30 s on 16 vCPUs (Intel Xeon).", "r²SCAN single point with band energies (8 atoms, 242 k-points, bands at 393 k-points): 18 s on 16 vCPUs (Intel Xeon).", "r²SCAN single point with band energies, 2 runs (8 atoms, 242 k-points): 11 s (bands at 1 k-point) and 24 s (bands at 56 k-points) on 4 vCPUs (Intel Xeon).", "r²SCAN single point with band energies (8 atoms, 242 k-points, bands at 393 k-points): 42 s on 4 vCPUs (Intel Xeon).", "Together these used 18 vCPU-minutes."]}}